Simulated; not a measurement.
{"formula": "Ca2ZnSnO5", "space_group": "Cmc2_1", "property": "piezoelectric response", "method": {"name": "r²SCAN, from the Berry phases and stresses of strained cells, the Born charges and the vibrations at Γ, at 0 K", "program": "dft", "known_error": "In our tests of r²SCAN on three crystals like wurtzite, d₃₃ was 2 to 20% from the measured one, and a soft crystal's coefficients, or those whose electrons' and atoms' parts largely cancel, can be much further off."}, "notes": ["The coefficients are the independent ones of one domain, in Voigt's notation, with x along a and y in the plane of a and b. e is for a held strain, and d for a free crystal. Both change sign in the inverted crystal.", "The values leave out spin–orbit coupling.", "The remaining notes are on the crystal's structure and ground state.", "The gap in r²SCAN is typically 20 to 30% too narrow, by our tests."], "caution": "Some of these results are doubtful; see the notes after them.", "values": {"largest_longitudinal_e_C_per_m2": null, "largest_longitudinal_d_pC_per_N": null, "largest_shear_d_pC_per_N": null, "size_of_hydrostatic_d_pC_per_N": null, "largest_longitudinal_g_mV_m_per_N": null, "largest_thickness_coupling_k2_percent": null, "largest_shear_thickness_coupling_k2_percent": null, "largest_clamped_film_e31f_C_per_m2": null, "largest_harvesting_figure_GPa": null, "e_C_per_m2": null, "d_pC_per_N": null}, "structure": {"cell": {"a": 3.209, "b": 13.548, "c": 10.451}, "sites": [["Ca", "4a", 0, 0.1138, 0], ["Ca", "4a", 0, 0.1216, 0.4506], ["Zn", "4a", 0, 0.4904, 0.2413], ["Sn", "4a", 0, 0.228, 0.7044], ["O", "4a", 0, 0.0773, 0.681], ["O", "4a", 0, 0.2747, 0.3356], ["O", "4a", 0, 0.2796, 0.0681], ["O", "4a", 0, 0.3748, 0.6699], ["O", "4a", 0, 0.4977, 0.9277]], "relaxed_in": "r²SCAN", "starting_structure": "a calculated one from the Alexandria database"}, "ground_state": {"method": "r²SCAN", "program": "dft", "energy_above_hull_meV_per_atom": 79, "magnetic_order": "none"}, "notes_on_the_results": {"notes": ["The numbers that follow are only as calculated, and are too unsure to count as results. With the atoms free, the lowest eigenvalue of the elastic constants, which counts a shear's constant twice, is 0.9 GPa. That rests on the vibration at 42 cm⁻¹, a small error in which would change it greatly, so the calculation can't tell whether the crystal is mechanically stable.", "Piezoelectric stress coefficients, with x along a and y in the plane of a and b: e₁₅ = 0.52, e₂₄ = 0.06, e₃₁ = 0.29, e₃₂ = −0.61 and e₃₃ = 1.32 C/m². Strain coefficients, for a free crystal, as calculated but too unsure to count: d₁₅ = 13.9, d₂₄ = 0.9, d₃₁ = −17.7, d₃₂ = −391 and d₃₃ = 1591 pC/N.", "Elastic constants, with the atoms free and no field: C₁₁ = 270, C₁₂ = 70.7, C₁₃ = 20.6, C₂₂ = 231, C₂₃ = 57.1, C₃₃ = 15.1, C₄₄ = 63.9, C₅₅ = 37.1 and C₆₆ = 63.4 GPa.", "The longitudinal e is largest in size along c, at +1.32 C/m². Of that, −0.19 comes from the electrons with the atoms held, and +1.51 from the atoms' shifts, to which the vibration at 202 cm⁻¹ (61% Ca and 27% O, by kinetic energy) gives +0.96.", "The coupling k² of a plate's longitudinal thickness vibration is too unsure to count as a result, since a strain or a vibration is so soft that a small error in its stiffness would change it by more than a quarter. A shear thickness vibration's k² is too unsure to count as a result, since a small error in the forces would change it by more than a quarter.", "A clamped film's transverse coefficient e₃₁,f is too unsure to count as a result, since a small error in the forces would change it by more than a quarter.", "The strain coefficients d are too unsure to count one by one, since together they would change by more than a quarter with C₁₁, C₂₂, … C₆₆ each 1 GPa stiffer and the vibrations stiffer by their likely error. Most of that change comes from the elastic constants. So stiffened, the largest longitudinal d would be 80.2 pC/N, a plate's largest voltage coefficient g would be 327 mV m/N and the largest shear coefficient would be 81.3 pC/N. The hydrostatic coefficient is too unsure to count as a result, since a small error in the forces would change it by more than a quarter. The least principal strain coefficient for a field along the polar axis is too unsure to count as a result, since a small error in the forces would change it by more than a quarter.", "Those oversensitive figures came out as follows: the longitudinal k² 75.5%, the shear k² 93.3%, e₃₁,f 9.99 C/m², e₃₁,f²/ε 144.1 GPa, the largest longitudinal d 1590.9 pC/N, a plate's largest g 646.7 mV m/N, the largest shear coefficient 1525.8 pC/N, the hydrostatic coefficient 1181.8 pC/N and the least principal strain coefficient −391 pC/N."]}, "run_times": {"this_property": ["r²SCAN DFPT Γ-point phonons, permittivity and Born charges with their ground state (18 atoms, 80 k-points, further k-points of its own for the field's response): 1.7 min on 16 vCPUs (Intel Xeon).", "r²SCAN single point with Berry-phase polarisation (18 atoms, 192 k-points): 48 s on 4 vCPUs (Intel Xeon).", "r²SCAN single point with Berry-phase polarisation, 6 runs (18 atoms, 192 k-points): 7 to 48 s each on 16 vCPUs, summing to 2.0 min.", "Together these used 62 vCPU-minutes."]}}